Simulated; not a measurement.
{"formula": "CoPd3Te8", "space_group": "C2/m", "property": "electric field gradients and quadrupole couplings", "method": {"name": "r²SCAN+rVV10", "program": "our DFT code", "known_error": "In our tests on 74 crystals, 83 quadrupole couplings of various elements lay typically 10% from the measured ones, and within 25% four times in five, though small ones can be far off."}, "notes": ["The gradients are for atoms at rest. Vzz is the tensor's principal value of largest size. A coupling is the size of eQVzz/h, for the isotope's tabulated quadrupole moment Q (Stone, IAEA, INDC(NDS)-0833, 2021). A site's number counts its element's sites in the structure's order.", "Spin–orbit coupling is left out, which can move the gradients at and beside Te. In our tests it moved some heavy elements' by next to nothing, and Bi's in Bi₂Se₃ by over half."], "caution": "Some of these results are doubtful; see the notes after them.", "structure": {"cell": {"a": 10.43, "b": 7.985, "c": 8.638, "beta": 126.73}, "sites": [["Co", "2a", 0, 0, 0], ["Pd", "2b", 0, 0.5, 0], ["Pd", "4f", 0.25, 0.25, 0.5], ["Te", "4i", 0.035, 0, 0.3196], ["Te", "4i", 0.4645, 0, 0.6656], ["Te", "8j", 0.2058, 0.2377, 0.1546]], "relaxed_in": "r²SCAN+rVV10", "starting_structure": "a guess, made by putting other elements into another crystal's structure, and relaxing or resizing it with learned potentials"}, "values": {"sites": {"Co": {"Vzz_1e21_V_per_m2": 1.69, "asymmetry": 0.28, "Vzz_axis": "at 54° to its shortest bond (to Te)", "isotope": "59Co", "quadrupole_coupling_size_MHz": 17.2, "highest_NQR_line_MHz": 3.65}, "Pd1": {"Vzz_1e21_V_per_m2": 2.04, "asymmetry": 0.51, "isotope": "105Pd", "quadrupole_coupling_size_MHz": 32.5, "highest_NQR_line_MHz": 9.31}, "Pd2": {"Vzz_1e21_V_per_m2": 2.0, "asymmetry": 0.45, "isotope": "105Pd", "quadrupole_coupling_size_MHz": 31.9, "highest_NQR_line_MHz": 9.22}, "Te1": {"Vzz_1e21_V_per_m2": -11.3, "asymmetry": 0.85}, "Te2": {"Vzz_1e21_V_per_m2": 9.84, "asymmetry": 0.33}, "Te3": {"Vzz_1e21_V_per_m2": -15.9, "asymmetry": 0.9}}}, "ground_state": {"method": "r²SCAN+rVV10", "program": "our DFT code", "energy_above_hull_meV_per_atom": 5, "magnetic_order": "none"}, "notes_on_the_results": {"notes": ["At Co, a coarser mesh of k-points changes the gradient by 9%.", "By Löwdin's projections, Co's d orbitals hold 7.98 electrons, and dxy + dx²−y² − (dxz + dyz)/2 − dz² is 0.00, with z along the axis of Vzz. These counts move charge from anions to cations, so they compare only between sites with like neighbours, and to about 0.03 electron. A positive imbalance makes Vzz more positive, but uneven p orbitals, which aren't counted, often outweigh it.", "The gradient at Pd1 and Pd2 is what is left of large parts that cancel. In our repeats of gradients over 0.3 × 10²¹ V/m² that passed our other checks, our DFT code's and VASP's sizes differed by over a quarter at 3 of 36 sites of Pd and 12 of 55 of Pt.", "At Pd1, Pd2, Te1, Te2 and Te3, a coarser mesh of k-points may change the gradient by up to a quarter, or by 0.04 × 10²¹ V/m² where it is small.", "Where the asymmetry is near 1, Vzz's sign and axis say little."]}, "run_times": {"this_property": ["Our DFT code, r²SCAN+rVV10 single point with electric field gradients, 2 runs (12 atoms): 28 s (320 k-points) and 70 s (640 k-points) on 16 vCPUs (Intel Xeon).", "Our DFT code, r²SCAN+rVV10 single point (12 atoms, 320 k-points): 20 s on 16 vCPUs (AMD EPYC).", "Together these used 31 vCPU-minutes."]}}